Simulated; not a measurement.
{"formula": "TaCrIr2", "space_group": "P4/mmm", "property": "electric field gradients and quadrupole couplings", "method": {"name": "r²SCAN", "program": "dft", "known_error": "These runs use the DFT code's usual PAW data, as the ground state did."}, "notes": ["The gradients are for atoms at rest. Vzz is the tensor's principal value of largest size. A coupling is the size of eQVzz/h, for the isotope's tabulated quadrupole moment Q (Stone, IAEA, INDC(NDS)-0833, 2021).", "Spin–orbit coupling is left out, which can move the gradients at and beside Ta and Ir. In our tests it moved some heavy elements' by next to nothing, and Bi's in Bi₂Se₃ by over half.", "The remaining notes are on the crystal's structure and ground state.", "r²SCAN puts the magnetic metals Cr, Fe and Co too low in energy beside many of their compounds, so one that has been made can seem unstable, most of all where that element is among its competing phases.", "r²SCAN can give a metal moments that are too large, or that the real one lacks, and can choose the wrong order."], "caution": "Some of these results are doubtful; see the notes after them.", "structure": {"cell": {"a": 4, "c": 3.71}, "sites": [["Ta", "1a", 0, 0, 0], ["Cr", "1c", 0.5, 0.5, 0], ["Ir", "2e", 0, 0.5, 0.5]], "relaxed_in": "r²SCAN", "starting_structure": "a calculated one from the Alexandria database"}, "values": {"sites": {"Ta": {"Vzz_1e21_V_per_m2": -5.92, "asymmetry": 0.07, "isotope": "181Ta", "quadrupole_coupling_size_MHz": 454, "highest_NQR_line_MHz": 97.2}, "Cr": {"Vzz_1e21_V_per_m2": -1.07, "asymmetry": 0.12, "isotope": "53Cr", "quadrupole_coupling_size_MHz": 3.9, "highest_NQR_line_MHz": 1.95}, "Ir": {"Vzz_1e21_V_per_m2": 4.73, "asymmetry": 0.74, "isotope": "191Ir", "quadrupole_coupling_size_MHz": 93.3, "highest_NQR_line_MHz": 50.7}}}, "ground_state": {"method": "r²SCAN", "program": "dft", "energy_above_hull_meV_per_atom": 6, "magnetic_order": "antiferromagnetic"}, "notes_on_the_results": {"notes": ["By Löwdin's projections in the DFT code, Ir's d orbitals hold 7.95 electrons, and dxy + dx²−y² − (dxz + dyz)/2 − dz² is −0.06, with z along the axis of Vzz. These counts move charge from anions to cations, so they compare only between sites with like neighbours, and to about 0.03 electron. A positive imbalance makes Vzz more positive, but uneven p orbitals, which aren't counted, often outweigh it.", "The gradient at Ir is less sure than the known error says.", "At Ta and Cr, a coarser mesh of k-points may change the gradient by up to a quarter, or by 0.04 × 10²¹ V/m² where it is small.", "The gradients are those of the magnetic state, whose order, uneven filling of the orbitals or slight distortion can give a site a gradient or an asymmetry that the structure's symmetry forbids. Where it makes a site's atoms differ, the largest is given. Vzz runs from +0.78 to +4.73 at Ir. An NQR line leaves out the hyperfine field of that order, which would split it.", "The remaining notes are on the crystal's structure and ground state.", "In its magnetic order, a distortion strains the crystal by up to 0.4%, which is averaged out in the structure that is given."]}, "run_times": {"this_property": ["r²SCAN single point with electric field gradients (8 atoms, 3,360 k-points, spin-polarised): 2.5 min on 16 vCPUs (Intel Xeon).", "r²SCAN single point with electric field gradients on a coarser k-mesh as a check (8 atoms, 1,560 k-points, spin-polarised): 60 s on 16 vCPUs (Intel Xeon).", "r²SCAN single point (8 atoms, 720 k-points, spin-polarised): 12 s on 16 vCPUs (AMD EPYC).", "Together these used 59 vCPU-minutes."]}}